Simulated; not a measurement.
{"property": "formation energy and charge levels of a defect in a 2D semiconductor or insulator", "host": "monolayer MoSe₂ (2H)", "formula": "MoSe2", "defect": "La on a site of Se", "symbol": "La_Se", "series": ["Atoms on a site of Se, in monolayer MoSe₂, with what is put in changing", "Monolayers with La on the site of an anion, with the host changing"], "method": "Plane-wave PAW DFT in our DFT code, on a free-standing monolayer that repeats only in its plane, with no symmetry and no vibrations. r²SCAN+rVV10 made 64 rough relaxations in a cell of 48 sites at one k-point, from different sites, remade bonds, random moves and net spins, and from the lowest neutral shapes among 120 relaxations in a learned potential. The search had no starts from the learned potential PET-MAD. In 3,051 other cases its starts gave a neutral form over 0.1 eV (4% of a typical gap) below the other first starts' in 1.0%, and such a form of another defect in 2.4%. That test covered only neutral states. r²SCAN+rVV10 relaxed the lowest few at each charge in the main cell of 108 sites at Γ, and HSE06, which has no dispersion here, relaxed the lowest few of those, and each charge's shape at the next. r²SCAN+rVV10 also tried HSE06's lowest. rev-vdW-DF2 relaxed only r²SCAN+rVV10's lowest, or failing that HSE06's. Each of these three functionals has its own lattice, which is held. Forces were brought under 0.025 eV/Å. The charges from −2 to +2 were tried. The screened hybrid is a single point on HSE06's structure. It is r²SCAN with a share of exact exchange that follows the sheet's calculated screening, from 6% at short range to 100% at long range. Spin–orbit coupling is only in the values that name it, which are single points with any moment along the normal. Each listed charge's lowest state in the main cell was tested by our DFT code's search for lower electronic states. A charged cell is corrected to a lone defect by our own form of the dielectric-slab correction (after Komsa and others, Phys. Rev. X 4, 031044), with r²SCAN+rVV10's static polarisabilities and the far atoms' potentials.", "lab_check_and_known_error": "This kind missed its lab check for levels, sites and ionisation energies, and passed it for the type of doping. The levels were measured by tunnelling in Mo and W dichalcogenides on substrates, while these sheets are free, and are themselves uncertain by 0.1 to 0.35 eV. With spin–orbit shifts added, HSE06's one-electron levels missed 21 measured depths by 0.30 eV on average (14% of the gap, against a mark of 10%), mostly by being shallower, and ordered 87% of clearly different pairs rightly. Its charge transition levels missed 12 by 0.29 eV (15%), the screened hybrid's by 0.27 (14%), and both ordered only 55% rightly. HSE06 had the measured type of doping in 24 of 26 cases, and the site, shape or spin in 10 of 14, some of them measured on thicker crystals, and two hosts' ionisation energies missed by 3% on average. Before doubtful measurements were set aside those were 25 of 29, 10 of 15 and, for three hosts, 6%. No formation energy was checked against a measurement. In r²SCAN+rVV10, and mostly in Mo and W dichalcogenides, a cell about twice as large moved formation energies and levels by 0.02 eV on average (under 1% of the mean energy or gap), though a shallow carrier's can move by 0.2. In that functional VASP repeated 49 formation energies to 0.02 eV on average (0.7% of their mean size), and 99 levels to under 0.01 eV (0.3% of the gap). In 59 cases from across this kind, a search with three times the starts found an HSE06 state that was over 0.1 eV lower (4% of a typical gap) at 10 of 195 charges, by up to 0.85 eV, though at none in a Mo or W dichalcogenide.", "definitions": "A defect counts as named while its guests stay near their sites and no other atom leaves its own by most of a bond. Other defects of the same atoms, such as swaps, weren't searched in full. Charge transition levels are thermodynamic, between the lowest shapes and spins found at each charge, and include the weakly screened energy of charging a sheet in vacuum. Of the band gaps, only the screened hybrid's and G₀W₀'s have that energy too, so a level just beyond another method's edge (a negative depth) can be inside a free sheet's gap. The screened hybrid's depths can be a few tenths of an eV too large, as its gap is mostly wider than G₀W₀'s and lacks spin–orbit coupling. A substrate or a dielectric would narrow the gap, and make donors and acceptors shallower. A carrier spreads over the cell if its mean weight on the outer half of the atoms is over 60% of that on all. A charge that is only such a carrier isn't counted, and a method that doesn't hold a charge has no value for its levels. A defect that is positive at mid-gap acts as a donor, and one that is negative as an acceptor, while a neutral one may still be a deep trap. There two charges are given where a level lies within 0.1 eV, and a neutral defect's spread carrier counts as given up. The screening length is 2π times the in-plane polarisability. One-electron levels are Kohn–Sham eigenvalues above that method's valence band, aligned by the far atoms with no charge correction. They're among the ten bands on either side of the last filled one, less those that spread over the cell. Without spin or spin–orbit coupling each holds two electrons. HSE06's solid reservoirs have r²SCAN+rVV10's cells, which are scaled to its own minimum unless they hold layers, chains or molecules. In a limit that is rich in one of the host's elements, the monolayer sets the other's, and no further compound is considered. A method in which the monolayer is unstable against its elements has no such limits. Heights count from the bent sheet, and nearest atoms are in Å from the defect's middle, with z along the normal. Moments are Hirshfeld's. A small v is a vacancy.", "notes": ["In r²SCAN+rVV10 the level to the charge +2 lies well inside the valence band, and isn't listed.", "At the charge -2, r²SCAN+rVV10 didn't hold a further electron at the defect."], "host_values": {"lattice_constants_Å": {"HSE06": [3.281], "r²SCAN+rVV10": [3.304], "rev-vdW-DF2": [3.304]}, "bonds_in_HSE06_Å": {"Mo–Se": [2.51]}, "band_gap_eV": {"HSE06": 1.98, "screened hybrid": 2.44, "r²SCAN+rVV10": 1.57, "rev-vdW-DF2": 1.49, "r²SCAN+rVV10 with spin–orbit coupling": 1.46, "G₀W₀ from r²SCAN, on HSE06's structure": 2.18}, "valence_band_from_the_vacuum_eV": {"HSE06": -5.72, "screened hybrid": -5.99, "r²SCAN+rVV10": -5.58, "rev-vdW-DF2": -5.53, "r²SCAN+rVV10 with spin–orbit coupling": -5.48}, "static_screening_length_in_r²SCAN+rVV10_Å": 49.5, "carriers_trapped_by_the_perfect_sheet": {"about": "In the same cells and methods, the sheet with no defect was searched for a pair of holes or of electrons that traps itself, from joined atoms and broken bonds, and in HSE06 for a single carrier, from a few distortions. A positive depth means that they are lower trapped than in the band, and a negative one that the state is metastable. No barrier to trapping was calculated, and none of this was checked against a measurement.", "states": [{"carriers": "an electron", "structure_in_HSE06": "No bond is made or broken. The largest moment is 0.53 μB, on Mo.", "transition": "(0/-1)", "below_the_conduction_band_eV": {"HSE06": -0.29, "screened hybrid": -0.07}}]}, "formation_energy_eV_per_formula_unit": {"HSE06": -2.31, "r²SCAN+rVV10": -2.05, "rev-vdW-DF2": -1.85}}, "formation_energy_when_neutral_eV": {"from double-hcp La and solid Se (P3_121)": {"HSE06": 0.62, "r²SCAN+rVV10": 0.62, "rev-vdW-DF2": 0.79}, "on the two limits": "They are lower bounds, since a guest's own compounds with the host's elements may form first, which can raise them by several eV.", "Mo-rich, with La from double-hcp La": {"HSE06": -0.53, "r²SCAN+rVV10": -0.4, "rev-vdW-DF2": -0.13}, "Se-rich, with La from double-hcp La": {"HSE06": 0.62, "r²SCAN+rVV10": 0.62, "rev-vdW-DF2": 0.79}}, "charge_with_the_Fermi_level_at_mid_gap": {"HSE06": "0", "screened hybrid": "0", "r²SCAN+rVV10": "0", "rev-vdW-DF2": "0"}, "charges_stable_within_the_gap": {"HSE06": [1, 0, -1], "screened hybrid": [1, 0, -1]}, "charge_transition_levels": [{"transition": "(+1/0)", "from_the_vacuum_eV": {"HSE06": -5.16, "screened hybrid": -5.13, "r²SCAN+rVV10": -5.18, "rev-vdW-DF2": -5.26, "r²SCAN+rVV10 with spin–orbit coupling": -5.17}, "above_the_valence_band_eV": {"HSE06": 0.56, "screened hybrid": 0.86, "r²SCAN+rVV10": 0.4, "rev-vdW-DF2": 0.27, "r²SCAN+rVV10 with spin–orbit coupling": 0.31}, "below_the_conduction_band_eV": {"HSE06": 1.41, "screened hybrid": 1.58, "r²SCAN+rVV10": 1.17, "rev-vdW-DF2": 1.22, "r²SCAN+rVV10 with spin–orbit coupling": 1.15}}, {"transition": "(0/-1)", "from_the_vacuum_eV": {"HSE06": -4.25, "screened hybrid": -4.22, "r²SCAN+rVV10": -4.27, "rev-vdW-DF2": -4.35, "r²SCAN+rVV10 with spin–orbit coupling": -4.27}, "above_the_valence_band_eV": {"HSE06": 1.47, "screened hybrid": 1.76, "r²SCAN+rVV10": 1.31, "rev-vdW-DF2": 1.18, "r²SCAN+rVV10 with spin–orbit coupling": 1.21}, "below_the_conduction_band_eV": {"HSE06": 0.5, "screened hybrid": 0.67, "r²SCAN+rVV10": 0.26, "rev-vdW-DF2": 0.31, "r²SCAN+rVV10 with spin–orbit coupling": 0.25}}], "agreement_of_the_methods": "HSE06, r²SCAN+rVV10 and rev-vdW-DF2 agree on the sign of the formation energy from the elements, and span 0.17 eV, or 22% of the largest. HSE06, screened hybrid, r²SCAN+rVV10 and rev-vdW-DF2 agree on its charge at mid-gap. From the vacuum, the 4 functionals' (+1/0) levels span 0.13 eV, or 7% of HSE06's gap. From the vacuum, the 4 functionals' (0/-1) levels span 0.13 eV, or 7% of HSE06's gap.", "states": [{"charge": 1, "method": "HSE06", "net_spin_μB": 2, "structure": "One La lies 0.80 Å outwards from a site of Se, with 3 Mo at 3.15 Å and 6 Se at 3.25 (×3) and 3.26 (×3) Å.", "largest_moments_μB": ["Mo 0.52", "Mo 0.52", "Mo 0.52", "La 0.34", "Mo -0.07", "Mo -0.07", "Mo -0.07"], "Bader_charges_e": ["La +1.59"], "one_electron_levels_in_the_gap_eV": {"HSE06": ["0.02 (×2): up, filled, 68% on Mo, 25% on Se, 6% on La", "1.97: up, empty, 47% on Mo, 39% on Se, 14% on La", "1.21 (×2): down, empty, 56% on Mo, 24% on Se, 20% on La"], "r²SCAN+rVV10 with spin–orbit coupling": ["0.03: filled", "0.74 (×2): empty"]}, "charge_correction_eV": 0.87, "nearest_atoms": ["La 0.00 0.00 2.34", "Mo -0.01 -1.84 -0.21", "Mo -1.60 0.92 -0.21", "Mo 1.59 0.92 -0.21", "Se -3.17 -0.01 1.57", "Se -1.58 2.74 1.57", "Se 1.58 -2.73 1.57", "Se -1.59 -2.73 1.57", "Se 3.15 -0.01 1.56", "Se 1.56 2.74 1.56", "Se -0.01 0.00 -1.89"], "next_states_found": [{"higher_by_eV": {"HSE06": 0.11}, "net_spin_μB": 0, "structure": "One La lies 0.80 Å outwards and 0.12 Å sideways from a site of Se, with 3 Mo at 3.08 and 3.18 (×2) Å and 6 Se at 3.16 (×2), 3.24 (×2) and 3.37 (×2) Å. Its moments are opposed (a broken-symmetry state), so this isn't a true gap between multiplets."}]}, {"charge": 0, "method": "HSE06", "net_spin_μB": 1, "structure": "One La lies 0.71 Å outwards and 0.11 Å sideways from a site of Se, with 3 Mo at 3.06 (×2) and 3.13 Å and 6 Se at 3.15 (×2), 3.26, 3.28, 3.32 and 3.34 Å.", "largest_moments_μB": ["Mo 0.65", "La 0.15", "Mo 0.14", "Mo -0.09", "Mo 0.09", "Mo -0.08"], "Bader_charges_e": ["La +1.47"], "one_electron_levels_in_the_gap_eV": {"HSE06": ["0.30: up, filled, 62% on Mo, 26% on Se, 12% on La", "0.39: up, filled, 60% on Mo, 25% on Se, 15% on La", "0.54: down, filled, 59% on Mo, 24% on Se, 17% on La", "1.48: down, empty, 57% on Mo, 24% on Se, 19% on La"], "r²SCAN+rVV10 with spin–orbit coupling": ["0.30: filled", "0.40: filled", "0.51: filled", "1.00: empty"]}, "nearest_atoms": ["La 0.00 0.00 2.26", "Mo -0.02 -1.95 -0.19", "Mo -1.66 0.78 -0.19", "Mo 1.64 0.79 -0.19", "Se 1.59 2.63 1.57", "Se -1.61 2.62 1.57", "Se 1.58 -2.84 1.57", "Se -1.62 -2.84 1.57", "Se -3.21 -0.13 1.58", "Se 3.18 -0.12 1.58", "Se -0.01 -0.11 -1.85"]}, {"charge": -1, "method": "HSE06", "net_spin_μB": 0, "structure": "One La lies 0.63 Å outwards from a site of Se, with 3 Mo at 3.03 Å and 6 Se at 3.24 Å.", "Bader_charges_e": ["La +1.36"], "one_electron_levels_in_the_gap_eV": {"HSE06": ["0.07: filled, 58% on Mo, 29% on Se, 14% on La", "0.75 (×2): filled, 60% on Mo, 24% on Se, 16% on La"], "r²SCAN+rVV10 with spin–orbit coupling": ["0.11 (×2): filled", "0.74 (×4): filled"]}, "charge_correction_eV": 0.63, "nearest_atoms": ["La 0.00 0.00 2.18", "Mo 0.00 -1.89 -0.19", "Mo -1.64 0.95 -0.19", "Mo 1.64 0.95 -0.19", "Se 1.58 2.76 1.57", "Se -3.19 -0.01 1.57", "Se -1.59 2.76 1.58", "Se 1.60 -2.75 1.57", "Se 3.18 -0.01 1.58", "Se -1.60 -2.75 1.58", "Se 0.00 0.00 -1.82"]}], "run_times": ["r²SCAN+rVV10 single point in our DFT code (48 atoms): 16 s on 4 vCPUs (AMD EPYC).", "r²SCAN+rVV10 rough relaxations of the search, up to eight in turn, in our DFT code, 14 runs (48 atoms): 92 to 7,184 s each on 4 vCPUs (AMD EPYC 9755).", "relaxations with a learned potential, and not DFT (48 atoms): 8 s on one shared H100.", "r²SCAN+rVV10 single point in our DFT code, 5 runs (108 atoms): 37 to 198 s each on 16 vCPUs (AMD EPYC, AMD EPYC 9755).", "r²SCAN+rVV10 relaxation in our DFT code, 6 runs (108 atoms): 149 to 356 s each on 16 vCPUs (AMD EPYC 9755, Intel Xeon 6975P-C).", "HSE06 single point in our DFT code (108 atoms): 18 s on one H200.", "HSE06 relaxation in our DFT code, 7 runs (108 atoms): 14 to 71 s each on one H100.", "HSE06 search for a lower electronic state in our DFT code, 3 runs (108 atoms): 53 to 59 s each on one H100.", "r²SCAN+rVV10 search for a lower electronic state in our DFT code, 3 runs (108 atoms): 550 to 951 s each on 16 vCPUs (AMD EPYC 9755).", "screened hybrid single point in our DFT code (108 atoms): 23 s on one H200.", "screened hybrid single point with a search for a lower electronic state in our DFT code, 3 runs (108 atoms): 47 to 137 s each on one H100.", "rev-vdW-DF2 single point in our DFT code (108 atoms): 30 s on 16 vCPUs (AMD EPYC).", "rev-vdW-DF2 relaxation with a search for a lower electronic state in our DFT code, 3 runs (108 atoms): 137 to 397 s each on 16 vCPUs (AMD EPYC 9755, Intel Xeon 6975P-C).", "r²SCAN+rVV10 spin–orbit single point in our DFT code (108 atoms): 14 s on one H200.", "r²SCAN+rVV10 spin–orbit single point with a search for a lower electronic state in our DFT code, 3 runs (108 atoms): 22 to 47 s each on one H100."]}